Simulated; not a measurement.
{"material": "amorphous Al₅₄Hf₃₂Ta₁₄ oxide", "nominal_atomic_percent": {"Al": 19.29, "Hf": 11.43, "O": 64.29, "Ta": 5.0}, "how_its_cells_were_made": "The learned potential PET-MAD-S 1.6 cooled 6 melts of about 99 atoms (starting temperature 4000 to 4400 K) at 89 to 96 K/ps, with its pressure corrected to DFT's, to 45% of their starting temperature, and then to 300 K in a few ps. VASP, in r²SCAN+rVV10 without spin, then relaxed each glass's atoms and volume at 0 K. Springs kept the hot anions from pairing. So fast a quench leaves more disorder than a real glass has, and the composition may really crystallise or unmix.", "cell": "Number 6 of 6. One cell's values scatter about the glass's.", "atoms_in_the_cell": {"Al": 19, "Hf": 12, "O": 65, "Ta": 5}, "structure": {"method": "A learned potential's quench, last relaxed in r²SCAN+rVV10 by our DFT code.", "cubic_cell_side_angstrom": 10.618, "positions_angstrom": {"Al": [[9.1, 6.38, 0.04], [4.83, 9.83, 9.74], [3.37, 6.92, 7.02], [2.32, 5.73, 4.15], [9.29, 1.25, 1.98], [7.91, 4.32, 10.14], [10.61, 3.14, 0.75], [10.43, 0.32, 9.83], [0.78, 7.4, 1.31], [9.65, 9.33, 2.73], [6.5, 6.91, 0.46], [2.39, 0.97, 9.44], [10.07, 6.39, 3.4], [0.41, 1.56, 6.91], [2.62, 9.92, 4.43], [7.8, 9.44, 0.03], [8.99, 0.75, 5.1], [8.64, 8.21, 5.52], [0.88, 6.98, 8.85]], "Hf": [[0.79, 7.91, 6.14], [10.46, 4.5, 5.96], [3.93, 1.18, 6.8], [2.41, 9.99, 1.49], [1.8, 4.23, 8.68], [7.82, 10.51, 7.78], [7.12, 6.8, 8.03], [3.39, 3.1, 0.89], [5.77, 9.25, 5.7], [5.04, 4.22, 8.65], [1.44, 2.29, 4.04], [5.97, 5.96, 5.05]], "O": [[8.77, 10.15, 1.38], [3.95, 4.66, 10.4], [10.36, 2.33, 5.19], [9.6, 0.31, 3.53], [2.22, 0.56, 3.2], [3.13, 2.63, 8.62], [5.0, 7.3, 6.5], [9.59, 0.51, 6.75], [3.87, 2.09, 4.78], [1.6, 4.24, 4.91], [3.84, 9.96, 5.71], [6.51, 3.45, 9.65], [7.87, 9.83, 5.49], [9.72, 6.79, 1.71], [9.64, 8.27, 6.97], [3.76, 0.15, 8.63], [5.67, 6.21, 9.41], [4.09, 5.3, 4.1], [6.52, 10.28, 9.68], [2.7, 3.49, 2.72], [6.31, 4.97, 7.11], [5.77, 10.21, 3.68], [7.8, 7.72, 9.97], [7.53, 5.57, 0.73], [1.08, 9.39, 5.0], [6.07, 3.76, 4.77], [2.49, 6.86, 5.49], [5.1, 2.93, 2.02], [9.02, 10.06, 9.34], [9.74, 4.61, 3.67], [8.15, 2.59, 2.36], [4.41, 9.74, 0.9], [3.09, 1.23, 0.46], [2.45, 7.85, 0.76], [10.53, 7.41, 10.19], [0.84, 1.04, 8.56], [9.23, 8.05, 3.86], [0.55, 5.72, 7.63], [8.44, 5.57, 8.9], [3.36, 8.91, 3.12], [3.4, 5.32, 7.78], [9.61, 4.39, 0.12], [7.69, 1.99, 5.0], [1.52, 3.42, 10.59], [0.62, 9.03, 2.07], [1.96, 5.97, 9.83], [9.83, 1.62, 0.25], [6.74, 8.52, 1.35], [7.54, 6.92, 5.91], [7.82, 2.0, 7.86], [1.26, 6.36, 2.87], [1.95, 1.29, 6.04], [5.14, 2.82, 7.11], [4.22, 8.19, 9.34], [8.43, 4.19, 5.89], [10.47, 6.39, 5.18], [4.87, 6.86, 1.28], [1.35, 10.28, 10.42], [2.01, 7.91, 7.8], [7.2, 5.42, 3.47], [0.23, 2.38, 2.36], [0.46, 3.28, 7.49], [5.71, 7.72, 4.06], [6.78, 8.78, 7.54], [5.91, 0.46, 6.71]], "Ta": [[5.26, 8.88, 2.56], [3.7, 6.76, 10.41], [8.07, 3.79, 3.8], [7.0, 2.95, 6.56], [4.49, 3.41, 3.69]]}}, "density": {"method": "The volume that VASP's r²SCAN+rVV10 gave after the learned potential's quench.", "known_error": "It was 4% from the measured density (root mean square) in 45 oxide glasses and dense films.", "g_per_cm3": 6.38}, "thermal_conductivity": {"method": "Calculated by the harmonic theory of Allen and Feldman, in r²SCAN+rVV10 without spin, by our plane-wave PAW DFT code. That relaxed the cell's atoms again at its volume, to 0.003 eV/Å, and found its force constants by perturbation theory, at 500 eV and Γ. They were interpolated to 4×4×4 wavevectors, with the long-ranged forces of the Born charges. A mode's diffusivity sums its couplings to the others by the heat flux, and we gave that sum's delta function a Gaussian's standard deviation of 1.3 meV, which is four spacings of the lower half of the modes. The modes have Bose–Einstein statistics, and the structure is frozen at every temperature. Anharmonicity, the long free paths of sound waves, any electrons' heat and a film's interfaces are left out.", "known_error": "It usually reads low, and it failed its check on films. For about 55 bulk oxide glasses at room temperature, it gave a median 0.8 of the measured value, and 0.65 to 1.1 for eight in ten. About a quarter of those were measured as diffusivities, which we multiplied by our own heat capacities. For 19 oxide and nitride films the median was 0.8 too, but that range was 0.5 to 1.6, and it predicted the changes between one laboratory's films no better than assuming none. In–Zn and In–Ga–Zn oxides read 0.45 to 0.75, and no oxide of Hf or Zr could be checked. Other temperatures are nearly unchecked, and the cold values can be much lower still, as Si₃N₄'s was at 100 K.", "at_300_k_w_per_m_k": 0.84, "along_x_y_and_z_at_300_k_w_per_m_k": [0.836, 0.848, 0.835], "by_temperature_w_per_m_k": {"100 K": 0.35, "150 K": 0.519, "200 K": 0.656, "250 K": 0.761, "300 K": 0.84, "400 K": 0.943, "500 K": 1.0, "600 K": 1.04}}, "dielectric_response": {"method": "Perturbation theory in r²SCAN+rVV10 by our DFT code, on a shifted 2×2×2 mesh, with the ions' part from the harmonic modes at Γ. One soft mode can dominate that part in a cell.", "known_error": "These weren't themselves checked against measurements. In 356 oxide cells both constants were a median 2% above those of a method in VASP, whose static constant erred by about 25% against measured oxides. That one was 1.6 to 1.8 times too high for five of nine films with much La or Zr, and only 0.4 to 0.6 of the four highest measured constants, those of Nb₂O₅, SrTa₂O₆, LaLuO₃ and a bismuth borate.", "electronic_dielectric_constant": 3.57, "static_dielectric_constant": 14.2, "mean_born_charges_e": {"Al": 2.93, "Hf": 4.74, "O": -2.12, "Ta": 5.08}}, "run_times": ["r²SCAN+rVV10 relaxation, perturbation theory with a field and Allen–Feldman sums in our DFT code (101 atoms): 519 s on 16 vCPUs (AMD EPYC)."]}